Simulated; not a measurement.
{"formula": "C8H22CeCl3O3", "space_group": "P-1", "property": "Bader charges", "method": {"name": "r²SCAN+rVV10, with Bader's analysis of the density", "program": "our DFT code", "known_error": "In our tests on over 100 crystals, our DFT code's and VASP's mean charges of an element differed by 0.01 e in the median, and by about 0.3 e at most, in perchlorates, where our DFT code's match a calculation with all the electrons."}, "notes": ["Sites are numbered by element in the order of the structure's list, and are given only where an element's atoms differ by 0.05 e or more.", "A Bader charge is not an oxidation state: in a salt it's usually smaller, and in an alloy it also counts how the atoms share the space.", "Our own script averages the atoms' charges, and gives any maximum of the density on a bond between two like atoms of a non-metal or metalloid to those atoms.", "The remaining notes are on the crystal's structure and ground state.", "r²SCAN leaves the 4f electron of trivalent Ce at the Fermi level, which can make an insulator a metal. A partly filled 4f shell has several states in r²SCAN, and a calculation can end in one that is up to 0.1 eV per atom above the lowest.", "r²SCAN+rVV10 can choose the wrong magnetic order, or give one to a crystal that really has none."], "caution": "The crystal's structure or ground state is in some doubt; see the notes after the results.", "structure": {"cell": {"a": 5.624, "b": 11.242, "c": 12.896, "alpha": 70.88, "beta": 79.65, "gamma": 78.41}, "sites": [["Ce", "2i", 0.1793, 0.1608, 0.0293], ["H", "2i", 0.0173, 0.3194, 0.6518], ["H", "2i", -0.0039, 0.6005, 0.2501], ["H", "2i", 0.0959, 0.8289, 0.5526], ["H", "2i", 0.069, 0.2564, 0.2536], ["H", "2i", 0.0524, 0.5547, 0.5634], ["H", "2i", 0.0994, 0.0787, 0.5474], ["H", "2i", 0.1158, 0.2417, 0.4851], ["H", "2i", 0.1849, 0.1149, 0.8081], ["H", "2i", 0.2465, 0.036, 0.3671], ["H", "2i", 0.2848, 0.3822, 0.3281], ["H", "2i", 0.2665, 0.4375, 0.9487], ["H", "2i", 0.323, 0.529, 0.6236], ["H", "2i", 0.3448, 0.4181, 0.1824], ["H", "2i", 0.3123, 0.4573, 0.5217], ["H", "2i", 0.3458, 0.8571, 0.2987], ["H", "2i", 0.4402, 0.3227, 0.7684], ["H", "2i", 0.4101, 0.1573, 0.6255], ["H", "2i", 0.4077, 0.7201, 0.4118], ["H", "2i", 0.4635, 0.1065, 0.4005], ["H", "2i", 0.5246, 0.3576, 0.9621], ["H", "2i", 0.4329, 0.6828, 0.7335], ["H", "2i", 0.5499, 0.144, 0.1875], ["C", "2i", 0.124, 0.3685, 0.6837], ["C", "2i", 0.0893, 0.1556, 0.4696], ["C", "2i", 0.2076, 0.4835, 0.593], ["C", "2i", 0.2611, 0.228, 0.2681], ["C", "2i", 0.2777, 0.1236, 0.3782], ["C", "2i", 0.3371, 0.2741, 0.735], ["C", "2i", 0.371, 0.3436, 0.2606], ["C", "2i", 0.508, 0.2094, 0.6579], ["O", "2i", 0.2397, 0.1789, 0.8315], ["O", "2i", 0.3656, 0.3587, 0.9402], ["O", "2i", 0.3773, 0.1779, 0.1775], ["Cl", "2i", 0.1027, 0.9575, 0.7711], ["Cl", "2i", 0.1721, 0.6295, 0.9717], ["Cl", "2i", 0.2813, 0.8983, 0.0323]], "relaxed_in": "r²SCAN+rVV10", "starting_structure": "a measured one from the Crystallography Open Database"}, "values": {"mean_charges_e": {"Ce": 2.19, "H": 0.13, "C": 0.11, "O": -1.21, "Cl": -0.73}, "charges_of_unlike_sites_e": {"H1": 0.0, "H2": 0.01, "H3": 0.0, "H4": 0.03, "H5": 0.01, "H6": 0.04, "H7": -0.02, "H8": 0.61, "H9": 0.03, "H10": 0.0, "H11": 0.62, "H12": 0.0, "H13": 0.03, "H14": 0.0, "H15": 0.04, "H16": 0.06, "H17": 0.02, "H18": 0.01, "H19": 0.0, "H20": 0.62, "H21": 0.02, "H22": 0.62, "C1": 0.03, "C2": -0.02, "C3": -0.01, "C4": 0.47, "C5": 0.02, "C6": 0.47, "C7": -0.02, "C8": -0.03}, "mean_basin_volumes_Å3": {"Ce": 18.5, "H": 6.3, "C": 8.8, "O": 15.2, "Cl": 30.4}}, "ground_state": {"method": "r²SCAN+rVV10", "program": "our DFT code", "energy_above_hull_meV_per_atom": 51, "magnetic_order": "ferromagnetic", "kind_of_order_is_decided_in_this_method": false}, "notes_on_the_results": {"notes": ["The basins leave out 3% of the cell, where the density is under 0.001 electrons per bohr³.", "The remaining notes are on the crystal's structure and ground state.", "Its volume ends 5% smaller than in the measured structure from which it began. The calculation leaves out thermal and zero-point expansion.", "The magnetic order is undecided, since the lowest states are too close to rank with confidence.", "The magnetic order is in doubt, since the runs that ranked the orders may have filled the orbitals differently.", "Beside the open 4f shell of trivalent Ce, the gap in r²SCAN+rVV10 usually opens at the 4f levels, and one of this size was typically a third of HSE06's in our tests."]}, "run_times": {"this_property": ["Our DFT code, r²SCAN+rVV10 single point with Bader charges (74 atoms, 72 k-points, spin-polarised): 8.3 min on 16 vCPUs (AMD EPYC)."]}}